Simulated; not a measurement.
{"formula": "BaAg2F8", "space_group": "I422", "property": "Bader charges", "method": {"name": "r²SCAN, with Bader's analysis of the density", "program": "our DFT code", "known_error": "In our tests on over 100 crystals, our DFT code's and VASP's mean charges of an element differed by 0.01 e in the median, and by about 0.3 e at most, in perchlorates, where our DFT code's match a calculation with all the electrons."}, "notes": ["A Bader charge is not an oxidation state: in a salt it's usually smaller, and in an alloy it also counts how the atoms share the space.", "Our own script averages the atoms' charges, and gives any maximum of the density on a bond between two like atoms of a non-metal or metalloid to those atoms.", "The remaining notes are on the crystal's structure and ground state.", "In our tests on oxides and fluorides of Cu or Ag that is beyond divalent, the gap in r²SCAN was typically 45 to 65% narrower than HSE06's, which may itself be too wide."], "caution": "The crystal's structure or ground state is in some doubt; see the notes after the results.", "structure": {"cell": {"a": 5.654, "c": 12.135}, "sites": [["Ag", "4d", 0, 0.5, 0.25], ["Ba", "2a", 0, 0, 0], ["F", "16k", 0.1694, 0.3248, 0.8603]], "relaxed_in": "r²SCAN", "starting_structure": "a calculated one, made by putting other elements into a structure from the Materials Project or the Crystallography Open Database and relaxing it with the learned potential PET-OMat"}, "values": {"mean_charges_e": {"Ag": 1.54, "Ba": 1.78, "F": -0.61}, "mean_basin_volumes_Å3": {"Ag": 14.4, "Ba": 25.0, "F": 15.7}}, "ground_state": {"method": "r²SCAN", "program": "our DFT code", "energy_above_hull_meV_per_atom": 18, "magnetic_order": "none"}, "notes_on_the_results": {"notes": ["The basins leave out 7% of the cell, where the density is under 0.001 electrons per bohr³.", "The remaining notes are on the crystal's structure and ground state.", "The crystal lies 18 meV per atom above another structure of this formula, one built by analogy with a form of BaAu₂F₈, in space group I-4."]}, "run_times": {"this_property": ["Our DFT code, r²SCAN single point with Bader charges (11 atoms, 200 k-points): 14 s on 4 vCPUs (AMD EPYC)."]}}